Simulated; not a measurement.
{"formula": "BaSbTe3", "space_group": "P2_12_12_1", "property": "Bader charges", "method": {"name": "r²SCAN+rVV10, with Bader's analysis of the density", "program": "our DFT code", "known_error": "In our tests on over 100 crystals, our DFT code's and VASP's mean charges of an element differed by 0.01 e in the median, and by about 0.3 e at most, in perchlorates, where our DFT code's match a calculation with all the electrons."}, "notes": ["Sites are numbered by element in the order of the structure's list, and are given only where an element's atoms differ by 0.05 e or more.", "A Bader charge is not an oxidation state: in a salt it's usually smaller, and in an alloy it also counts how the atoms share the space.", "Our own script averages the atoms' charges, and gives any maximum of the density on a bond between two like atoms of a non-metal or metalloid to those atoms.", "The values leave out spin–orbit coupling.", "The remaining notes are on the crystal's structure and ground state.", "Without spin–orbit coupling, a narrow gap in r²SCAN+rVV10 of a compound of Sb, Te, Hg or Tl can be too wide as well as too narrow."], "values": {"mean_charges_e": {"Ba": 1.38, "Sb": 0.62, "Te": -0.67}, "charges_of_unlike_sites_e": {"Te1": -0.61, "Te2": -0.38, "Te3": -0.52, "Te4": -0.59, "Te5": -0.96, "Te6": -0.96}, "mean_basin_volumes_Å3": {"Ba": 27.5, "Sb": 27.2, "Te": 41.0}}, "structure": {"cell": {"a": 4.582, "b": 17.072, "c": 18.172}, "sites": [["Ba", "4a", 0.234, 0.1045, 0.4047], ["Ba", "4a", 0.2397, 0.9591, 0.1671], ["Sb", "4a", 0.219, 0.2828, 0.8007], ["Sb", "4a", 0.2245, 0.3687, 0.0287], ["Te", "4a", 0.1935, 0.7111, 0.807], ["Te", "4a", 0.2066, 0.2364, 0.5595], ["Te", "4a", 0.223, 0.8228, 0.5927], ["Te", "4a", 0.237, 0.898, 0.3682], ["Te", "4a", 0.2369, 0.4342, 0.7319], ["Te", "4a", 0.2462, 0.4741, 0.4743]], "relaxed_in": "r²SCAN+rVV10", "starting_structure": "a measured one from the Crystallography Open Database"}, "ground_state": {"method": "r²SCAN+rVV10", "program": "our DFT code", "energy_above_hull_meV_per_atom": 0, "magnetic_order": "none"}, "run_times": {"this_property": ["Our DFT code, r²SCAN+rVV10 single point with Bader charges (40 atoms, 28 k-points): 2.2 min on 16 vCPUs (AMD EPYC)."]}}